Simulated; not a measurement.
{"formula": "RbInBr2", "space_group": "P4/mmm", "property": "Bader charges", "method": {"name": "r²SCAN+rVV10, with Bader's analysis of the density", "program": "our DFT code", "known_error": "In our tests on over 100 crystals, our DFT code's and VASP's mean charges of an element differed by 0.01 e in the median, and by about 0.3 e at most, in perchlorates, where our DFT code's match a calculation with all the electrons."}, "notes": ["A Bader charge is not an oxidation state: in a salt it's usually smaller, and in an alloy it also counts how the atoms share the space.", "Our own script averages the atoms' charges, and gives any maximum of the density on a bond between two like atoms of a non-metal or metalloid to those atoms.", "The remaining notes are on the crystal's structure and ground state.", "The gap of a halide in r²SCAN+rVV10 is typically 25 to 35% too narrow, by our tests."], "values": {"mean_charges_e": {"Rb": 0.83, "In": 0.71, "Br": -0.77}, "mean_basin_volumes_Å3": {"Rb": 28.1, "In": 33.6, "Br": 43.8}}, "structure": {"cell": {"a": 4.733, "c": 6.676}, "sites": [["Rb", "1a", 0, 0, 0], ["In", "1d", 0.5, 0.5, 0.5], ["Br", "1b", 0, 0, 0.5], ["Br", "1c", 0.5, 0.5, 0]], "relaxed_in": "r²SCAN+rVV10", "starting_structure": "a calculated one from the Open Quantum Materials Database"}, "ground_state": {"method": "r²SCAN+rVV10", "program": "our DFT code", "energy_above_hull_meV_per_atom": 51, "magnetic_order": "none"}, "run_times": {"this_property": ["Our DFT code, r²SCAN+rVV10 single point with Bader charges (4 atoms, 256 k-points): 9 s on 4 vCPUs (Intel Xeon)."]}}